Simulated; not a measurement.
{"material": "amorphous Si₇₃Al₂₇ oxynitride with 58% N", "nominal_atomic_percent": {"Al": 11.04, "N": 34.29, "O": 24.83, "Si": 29.85}, "how_its_cells_were_made": "The learned potential PET-MAD-S 1.6 cooled 6 melts of about 100 atoms (starting temperature 3700 to 4400 K) at 82 to 96 K/ps, with its pressure corrected to DFT's, to 45% of their starting temperature, and then to 300 K in a few ps. VASP, in r²SCAN+rVV10 without spin, then relaxed each glass's atoms and volume at 0 K. Springs kept the hot anions from pairing. So fast a quench leaves more disorder than a real glass has, and the composition may really crystallise or unmix.", "cell": "Number 4 of 6. One cell's values scatter about the glass's.", "atoms_in_the_cell": {"Al": 11, "N": 35, "O": 24, "Si": 30}, "structure": {"method": "A learned potential's quench, last relaxed in r²SCAN+rVV10 by our DFT code.", "cubic_cell_side_angstrom": 10.46, "positions_angstrom": {"Al": [[1.59, 3.79, 6.29], [9.85, 6.6, 6.94], [6.57, 3.59, 7.72], [3.34, 1.33, 10.36], [8.05, 4.61, 10.37], [8.11, 9.13, 6.88], [0.44, 2.62, 4.13], [6.52, 7.33, 10.43], [8.71, 1.39, 8.43], [3.76, 3.31, 4.56], [10.3, 5.15, 1.1]], "N": [[1.58, 1.38, 0.36], [8.13, 9.13, 5.05], [0.29, 9.49, 10.11], [3.5, 0.97, 8.56], [4.64, 3.44, 8.15], [3.18, 8.52, 9.04], [6.87, 8.53, 2.64], [0.25, 6.89, 0.83], [5.45, 9.48, 4.84], [3.79, 6.21, 7.53], [9.17, 3.39, 4.29], [10.41, 7.4, 5.34], [8.17, 7.34, 7.09], [10.36, 7.67, 8.48], [1.41, 6.31, 3.13], [0.25, 2.18, 6.0], [5.84, 7.45, 8.69], [0.87, 1.38, 2.91], [1.45, 10.06, 7.38], [4.2, 9.19, 6.98], [6.79, 3.67, 9.53], [4.02, 4.9, 10.07], [4.7, 2.36, 0.58], [4.52, 4.91, 5.18], [1.06, 3.96, 1.67], [1.81, 4.11, 8.26], [0.21, 10.07, 4.8], [3.05, 7.55, 5.02], [7.2, 2.5, 2.06], [3.04, 7.21, 1.0], [1.99, 3.64, 4.17], [1.81, 5.55, 5.88], [9.46, 10.35, 7.48], [9.84, 4.6, 7.04], [1.34, 9.22, 2.19]], "O": [[10.07, 2.43, 8.68], [7.69, 6.14, 9.54], [7.9, 1.1, 9.96], [5.68, 6.23, 1.09], [4.19, 8.68, 2.83], [6.68, 5.18, 6.84], [3.59, 4.92, 2.3], [3.12, 10.04, 0.57], [5.3, 8.75, 0.5], [4.76, 2.47, 3.43], [8.35, 8.19, 0.42], [9.59, 2.34, 1.1], [8.57, 4.77, 1.72], [6.76, 10.09, 7.35], [6.32, 6.96, 4.85], [3.06, 2.65, 6.19], [7.95, 2.58, 7.0], [9.47, 8.3, 2.94], [5.12, 1.32, 6.42], [6.91, 4.56, 3.98], [8.54, 0.05, 1.79], [5.56, 0.4, 2.03], [9.82, 4.65, 9.88], [2.8, 10.24, 4.32]], "Si": [[4.09, 5.83, 1.05], [9.26, 3.27, 6.06], [9.65, 8.69, 4.54], [3.83, 8.96, 4.42], [8.36, 8.92, 1.95], [4.33, 7.76, 8.01], [1.37, 10.2, 0.74], [5.47, 10.17, 6.41], [3.42, 6.06, 5.87], [0.23, 9.36, 8.36], [0.3, 0.43, 6.32], [5.14, 3.55, 9.91], [5.47, 9.29, 2.1], [1.42, 6.78, 4.81], [6.75, 8.48, 4.37], [7.08, 6.56, 7.98], [8.0, 3.76, 3.05], [0.12, 3.95, 8.54], [3.35, 4.82, 8.5], [6.11, 5.4, 5.11], [2.04, 4.7, 2.85], [4.01, 2.05, 7.38], [0.73, 2.29, 1.47], [3.65, 8.54, 0.17], [1.5, 7.46, 1.85], [10.03, 7.88, 10.15], [5.5, 2.03, 2.08], [3.02, 9.9, 7.99], [1.35, 10.34, 3.54], [8.24, 1.46, 1.04]]}}, "density": {"method": "The volume that VASP's r²SCAN+rVV10 gave after the learned potential's quench.", "known_error": "It was 4% from the measured density (root mean square) in 45 oxide glasses and dense films.", "g_per_cm3": 2.92}, "thermal_conductivity": {"method": "Calculated by the harmonic theory of Allen and Feldman, in r²SCAN+rVV10 without spin, by our plane-wave PAW DFT code. That relaxed the cell's atoms again at its volume, to 0.003 eV/Å, and found its force constants by perturbation theory, at 500 eV and Γ. They were interpolated to 4×4×4 wavevectors, with the long-ranged forces of the Born charges. A mode's diffusivity sums its couplings to the others by the heat flux, and we gave that sum's delta function a Gaussian's standard deviation of 1.7 meV, which is four spacings of the lower half of the modes. The modes have Bose–Einstein statistics, and the structure is frozen at every temperature. Anharmonicity, the long free paths of sound waves, any electrons' heat and a film's interfaces are left out.", "known_error": "It usually reads low, and it failed its check on films. For about 55 bulk oxide glasses at room temperature, it gave a median 0.8 of the measured value, and 0.65 to 1.1 for eight in ten. About a quarter of those were measured as diffusivities, which we multiplied by our own heat capacities. For 19 oxide and nitride films the median was 0.8 too, but that range was 0.5 to 1.6, and it predicted the changes between one laboratory's films no better than assuming none. In–Zn and In–Ga–Zn oxides read 0.45 to 0.75, and no oxide of Hf or Zr could be checked. Other temperatures are nearly unchecked, and the cold values can be much lower still, as Si₃N₄'s was at 100 K.", "cautions": ["Some of these results are doubtful; see the notes after them."], "at_300_k_w_per_m_k": 1.36, "along_x_y_and_z_at_300_k_w_per_m_k": [1.38, 1.31, 1.38], "by_temperature_w_per_m_k": {"100 K": 0.516, "150 K": 0.821, "200 K": 1.05, "250 K": 1.23, "300 K": 1.36, "400 K": 1.53, "500 K": 1.64, "600 K": 1.71}, "notes_on_the_results": {"cautions": ["In this cell, halving or doubling the Gaussian changes the value at 100 K by 15%."]}}, "dielectric_response": {"method": "Perturbation theory in r²SCAN+rVV10 by our DFT code, on a shifted 2×2×2 mesh, with the ions' part from the harmonic modes at Γ. One soft mode can dominate that part in a cell.", "known_error": "These weren't themselves checked against measurements. In 356 oxide cells both constants were a median 2% above those of a method in VASP, whose static constant erred by about 25% against measured oxides. That one was 1.6 to 1.8 times too high for five of nine films with much La or Zr, and only 0.4 to 0.6 of the four highest measured constants, those of Nb₂O₅, SrTa₂O₆, LaLuO₃ and a bismuth borate.", "electronic_dielectric_constant": 3.41, "static_dielectric_constant": 7.41, "mean_born_charges_e": {"Al": 2.82, "N": -2.3, "O": -1.97, "Si": 3.22}}, "run_times": ["r²SCAN+rVV10 relaxation, perturbation theory with a field and Allen–Feldman sums in our DFT code (100 atoms): 224 s on 16 vCPUs (AMD EPYC)."]}